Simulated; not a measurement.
{"formula": "VCo6Ga", "space_group": "P4/mmm", "property": "optical response and colour of a metal", "method": {"name": "r²SCAN", "program": "dft", "known_error": "In our tests on 21 metals, its reflectance near 633 nm missed the measured one by 4 percentage points in the median, but by 19 to 28 in copper, TiN and AuAl₂, and in an earlier test by 38 in VN."}, "notes": ["The spectrum is that of independent particles, without local fields or spin–orbit coupling. The free electrons' damping isn't calculated, but taken as 0.1 eV. The transitions between bands are smeared by 0.1 eV, and their lifetimes, which would smooth peaks and dips, are left out.", "A reflectance is a flat surface's at normal incidence, and the colour is that of its mirror reflection in daylight. They and ε are means over polarisations. The film is free-standing and has that mean ε, and the sunlight is AM1.5G. The sphere is far smaller than the wavelength, and a value for a range is a mean over photon energy.", "These are the figures of the magnetic order that is given, and can change much with that order. The plasma energy and colour can be far off if the moments are false.", "The lowest plasmon is taken as the first energy at which ε₁ rises through zero with an ε₂ under 2, or under 5 if that zero is sharp. The strongest peak of energy loss can lie far higher. Over 8 eV ε₁ often grazes zero, so the plasmon can be many eV wide, and another zero could have counted. Its energy hasn't been tested against measurement.", "The remaining notes are on the crystal's structure and ground state.", "r²SCAN puts the magnetic metals Cr, Fe and Co too low in energy beside many of their compounds, so one that has been made can seem unstable, most of all where that element is among its competing phases.", "r²SCAN can give a metal moments that are too large, or that the real one lacks, and can choose the wrong order."], "values": {"unscreened_plasma_energy_of_free_electrons_eV": 3.72, "least_unscreened_plasma_energy_over_polarisations_eV": 3.42, "polarisation_of_plasmon_and_onset": "across c", "lowest_plasmon_eV": 13.64, "interband_onset_eV": null, "reflectance_percent": {"450 nm": 58, "550 nm": 65, "633 nm": 66, "650 nm": 65}, "permittivity_at_633_nm": {"ε1": -5.8, "ε2": 37}, "interband_ε2": {"0.5 eV": 60, "0.75 eV": 55, "1 eV": 65, "1.25 eV": 47, "1.5 eV": 42, "2 eV": 36, "3 eV": 19, "5 eV": 6.2}, "plasmonic_quality_−ε1/ε2_at_633_nm": 0.16, "colour_CIELAB": {"L*": 84, "a*": -1, "b*": 6, "C*": 6}, "sunlight_absorbed_by_an_opaque_piece_percent": 35, "daylight_through_a_10_nm_film_percent": 15, "width_of_hyperbolic_range_eV": 0.0, "absorption_of_a_small_sphere_in_water_um2_per_um3": {"400 to 700 nm": 12, "700 to 1350 nm": 3.2}, "mean_interband_ε2_from_800_to_2500_nm": 54}, "structure": {"cell": {"a": 3.568, "c": 7.095}, "sites": [["V", "1a", 0, 0, 0], ["Co", "1c", 0.5, 0.5, 0], ["Co", "1d", 0.5, 0.5, 0.5], ["Co", "4i", 0, 0.5, 0.2457], ["Ga", "1b", 0, 0, 0.5]], "relaxed_in": "r²SCAN", "starting_structure": "a guess, made by putting other elements into another crystal's structure, and relaxing or resizing it with learned potentials"}, "ground_state": {"method": "r²SCAN", "program": "dft", "energy_above_hull_meV_per_atom": 130, "magnetic_order": "ferrimagnetic"}, "notes_on_the_results": {"notes": ["The free electrons' plasma energy is 3.72 eV (3.9 across c and 3.4 along c). The plasmon is given for light polarised across c, where the crystal conducts best. That polarisation's ε₁ first rises through zero at 0.54 eV, but with an ε₂ of 71 that is too damped to count as a plasmon. The lowest zero that is sharp, or has little loss, is the plasmon at 13.64 eV.", "Up to 8 eV, the mean ε₂ of the transitions between bands has local peaks of 66 at 1.0 eV and 6.6 at 6.9 eV. For light polarised across c, the ε₂ of the transitions between bands is already over 1 at 0.3 eV, the lowest energy that is looked at, so no onset is given. A clear window, in which it stays under 1 just above the plasmon, is looked for only where the plasmon lies under 5 eV.", "The absorption of a small sphere of it in water has no strong, clear peak between 0.5 and 5 eV, but rises to 86 μm² per μm³ by 5 eV. The sphere's plasmon needs ε₁ near −3.5 and a small ε₂.", "From 1.03 eV to 1.53 eV, ε₁ is negative for one polarisation and positive for another, and that is the widest of several such stretches. But to count as hyperbolic it has to be larger in size than ε₂ in both, and no such range is 0.05 eV wide. Within that stretch it comes nearest at 1.16 eV, where ε is −5.4 + 51i across c and 7.3 + 61i along c."]}, "run_times": {"this_property": ["r²SCAN single point with independent-particle optics (8 atoms, 968 k-points, 484-point k-mesh for the optics, 135 bands, k·p interpolation between the k-points, spin-polarised): 2.5 min on 4 vCPUs (AMD EPYC)."]}}